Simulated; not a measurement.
{"formula": "Y2Hf2O5S2", "space_group": "I4/mmm", "property": "Seebeck coefficient against doping and temperature", "of": {"carriers": "electrons"}, "method": {"name": "Boltzmann equation at a constant relaxation time, on HSE06's bands with spin–orbit coupling, as our own script fitted them to its levels and r²SCAN's", "program": "The DFT code and BoltzTraP2 26.3.1", "known_error": "In our only tests with gaps over 1 eV in r²SCAN, on three oxides and TiCoSb, whose gaps reach 2.2 eV, it fell short of all 14 measured coefficients, typically by a third. Our checks add no k-points between the lines that a note describes, so a value can occasionally be off by several times what they show, above all where many bands cross near an edge, as in a supercell."}, "notes": ["Each mass is that of one parabolic band with as many electrons and the same conductivity or Seebeck coefficient.", "While one sign of carrier conducts, the coefficient depends on how the relaxation time changes with energy, and not on its length. The second set of values has scattering in proportion to the density of states, which in doped crystals missed measurements by more, nearly always falling short, and sometimes had the wrong sign.", "Doping only moves the Fermi level in the static crystal's bands, which is crude at 10²¹ per cm³. Phonon drag and polarons are left out, and whether the crystal can be so doped or so heated isn't calculated.", "The remaining notes are on the crystal's structure and ground state.", "The gap in r²SCAN is typically 20 to 30% too narrow, by our tests."], "caution": "Some of these results are doubtful; see the notes after them.", "values": {"net_doping_per_cm3": [1e+18, 1e+19, 1e+20, 1e+21], "seebeck_coefficient_microvolt_per_K": {"300 K": [-471, -274, -87, -31], "600 K": [-534, -336, -142, -55], "900 K": [-577, -379, -186, -75]}, "seebeck_coefficient_with_scattering_by_density_of_states_microvolt_per_K": {"300 K": [-460, -264, -84, -10], "600 K": [-525, -327, -132, -5], "900 K": [-555, -357, -157, -8]}, "seebeck_coefficient_by_axis_microvolt_per_K": {"a": {"300 K": [-472, -274, -88, -31], "600 K": [-535, -337, -142, -55], "900 K": [-577, -379, -186, -75]}, "c": {"300 K": [null, null, null, null], "600 K": [null, null, null, null], "900 K": [null, null, null, null]}}, "conductivity_over_relaxation_time_1e18_per_ohm_m_s": {"300 K": [0.05, 0.5, 4.9, 41], "600 K": [0.049, 0.49, 4.8, 40], "900 K": [0.048, 0.48, 4.7, 39]}, "conductivity_over_relaxation_time_by_axis_1e18_per_ohm_m_s": {"a": {"300 K": [0.075, 0.75, 7.3, 61], "600 K": [0.073, 0.73, 7.2, 60], "900 K": [0.071, 0.71, 7.0, 58]}, "c": {"300 K": [null, null, null, null], "600 K": [null, null, null, null], "900 K": [null, null, null, null]}}, "fermi_level_above_the_conduction_band_bottom_eV": {"300 K": [-0.08, -0.02, 0.08, 0.48], "600 K": [-0.21, -0.09, 0.07, 0.48], "900 K": [-0.35, -0.17, 0.04, 0.46]}, "conductivity_mass_in_electron_masses": {"300 K": [0.56, 0.56, 0.57, 0.69], "600 K": [0.57, 0.58, 0.59, 0.71], "900 K": [0.59, 0.59, 0.6, 0.73]}, "seebeck_mass_in_electron_masses": {"300 K": [0.84, 0.82, 0.66, 1.0], "600 K": [0.69, 0.68, 0.61, 0.93], "900 K": [0.64, 0.63, 0.61, 0.86]}, "highest_power_factor_over_relaxation_time_1e10_W_per_m_K2_s": {"300 K": 5.0, "600 K": 12, "900 K": 22}, "doping_at_that_power_factor_per_cm3": {"300 K": 4e+19, "600 K": 9e+20, "900 K": 9e+20}, "seebeck_coefficient_at_that_power_factor_microvolt_per_K": {"300 K": -167, "600 K": -57, "900 K": -78}, "with_a_coefficient_of_at_least_100_microvolt_per_K": {"highest_power_factor_over_relaxation_time_1e10_W_per_m_K2_s": {"600 K": 9.9, "900 K": 18}, "doping_at_that_power_factor_per_cm3": {"600 K": 7e+19, "900 K": 4e+20}, "seebeck_coefficient_at_that_power_factor_microvolt_per_K": {"600 K": -167, "900 K": -101}}, "gap_of_these_bands_eV": 3.49}, "structure": {"cell": {"a": 3.91, "c": 23.669}, "sites": [["Y", "4e", 0, 0, 0.328], ["Hf", "4e", 0, 0, 0.0821], ["O", "2a", 0, 0, 0], ["O", "8g", 0, 0.5, 0.1071], ["S", "4e", 0, 0, 0.2073]], "relaxed_in": "r²SCAN", "starting_structure": "a calculated one from the Alexandria database"}, "ground_state": {"method": "r²SCAN", "program": "dft", "energy_above_hull_meV_per_atom": 26, "magnetic_order": "none"}, "notes_on_the_results": {"notes": ["The bands are r²SCAN's, corrected by a fit to HSE06's own levels at 36 k-points. Near the edges the fit misses a point that is left out of it by about 1 meV, on average.", "The bands have a gap of 3.49 eV, against a gap of 2.94 eV in r²SCAN with spin–orbit coupling.", "Within 0.3 eV of their bottom, the conduction bands have minima at the zone-boundary point k = (0, 0, 1) (one valley). Here k is in the reciprocal axes of the conventional cell. Valleys with a barrier of under 15 meV between them count as one. Where two bands cross, the interpolation can make the crossing look like a valley.", "The sums count the calculated bands' states within 1.2 eV of the band edges, with BoltzTraP2's limit on the Fermi function's argument (fd._FD_XMAX) set to 60. For the second set, our script finds the mean squared velocity at each energy in bins of 0.005 meV, on up to eight randomly shifted k-meshes.", "BoltzTraP2 interpolated the bands from 230 k-points that symmetry leaves distinct, and misses further points near the edges by about 1 meV. The crystal's lattice planes lie up to 11.8 Å apart, so each k-point near a band edge was put on a line of 16 across the zone, at right angles to those planes. As a check, the sums were repeated with lines of half as many, and with a Fourier series that is smoother from one line to the next, each time with other random shifts. That changes the given tables of Seebeck coefficients and conductivities by 5% or less, with a coefficient's size taken as at least 86 μV/K and at most 500. The values along an axis are null wherever it conducts under 2% as well as the best, since the fit's errors of a few meV can exceed the bands' own dispersion along it.", "The values without an axis are for grains of all orientations side by side. It can conduct under 5% as well along c as it does at best, so the coefficient there is of little use.", "The highest power factor is sought among the dopings of 10¹⁷ to 10²¹ per cm³ that give the coefficient the carriers' own sign, and leave the Fermi level within 0.5 eV of the gap. At 600 and 900 K its coefficient is under 100 μV/K in size, so the carriers' own conduction of heat would leave a poor thermoelectric."]}, "run_times": {"this_property": ["r²SCAN+SOC single point with band energies, 3 runs (11 atoms, 49 k-points): from 9 s (bands at 30 k-points) to 16 s (bands at 40 k-points) on 16 vCPUs, summing to 35 s.", "r²SCAN+SOC single point with band energies (11 atoms, 49 k-points, bands at 6 k-points): 13 s on 4 vCPUs (AMD EPYC).", "Gaussian-process model of a hybrid's correction to the bands, 3 runs: 1 to 2 s each on 4 vCPUs (Intel Xeon), summing to 4 s.", "HSE06+SOC single point with band energies, 2 runs (11 atoms, 25 k-points, light settings): 41 s (bands at 12 k-points) and 61 s (bands at 18 k-points) on 16 vCPUs (AMD EPYC).", "r²SCAN+SOC single point with band energies, 2 runs (11 atoms, 49 k-points, bands at 75 k-points): 36 s each on 16 vCPUs (Intel Xeon).", "BoltzTraP2, band interpolation and Boltzmann transport, 3 runs (11 atoms, 8 bands): from 12 s (130 irreducible k-points) to 14 s (230 irreducible k-points) on 4 vCPUs (AMD EPYC), summing to 40 s.", "BoltzTraP2, band interpolation and search for valleys (11 atoms, 8 bands, 86 irreducible k-points): 3 s on 4 vCPUs (AMD EPYC).", "Together these used 60 vCPU-minutes."]}}